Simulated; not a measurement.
{"formula": "MgHf3Zr2N6", "space_group": "C2/m", "property": "optical response and colour of a metal", "method": {"name": "r²SCAN", "program": "dft", "known_error": "In our tests on 21 metals, its reflectance near 633 nm missed the measured one by 4 percentage points in the median, but by 19 to 28 in copper, TiN and AuAl₂, and in an earlier test by 38 in VN."}, "notes": ["The spectrum is that of independent particles, without local fields or spin–orbit coupling. The free electrons' damping isn't calculated, but taken as 0.1 eV. The transitions between bands are smeared by 0.1 eV, and their lifetimes, which would smooth peaks and dips, are left out.", "A reflectance is a flat surface's at normal incidence, and the colour is that of its mirror reflection in daylight. They and ε are means over polarisations. The film is free-standing and has that mean ε, and the sunlight is AM1.5G. The sphere is far smaller than the wavelength, and a value for a range is a mean over photon energy. The dip is the lowest clear local minimum from 390 to 750 nm, and its place is only rough.", "The lowest plasmon is taken as the first energy at which ε₁ rises through zero with an ε₂ under 2, or under 5 if that zero is sharp. The strongest peak of energy loss can lie far higher."], "structure": {"cell": {"a": 13.975, "b": 3.199, "c": 6.403, "beta": 103.23}, "sites": [["Mg", "2a", 0, 0, 0], ["Hf", "2c", 0, 0, 0.5], ["Hf", "4i", 0.3361, 0, 0.167], ["Zr", "4i", 0.3317, 0, 0.6623], ["N", "4i", 0.1616, 0, 0.5916], ["N", "4i", 0.1664, 0, 0.0762], ["N", "4i", 0.499, 0, 0.2519]], "relaxed_in": "r²SCAN", "starting_structure": "a calculated one from the Alexandria database"}, "values": {"unscreened_plasma_energy_of_free_electrons_eV": 4.28, "least_unscreened_plasma_energy_over_polarisations_eV": 3.37, "polarisation_of_plasmon_and_onset": "in the direction in which the crystal conducts best", "lowest_plasmon_eV": 2.82, "interband_onset_eV": null, "width_of_clear_window_above_plasmon_eV": 0.0, "reflectance_percent": {"450 nm": 36, "550 nm": 73, "633 nm": 77, "650 nm": 77}, "permittivity_at_633_nm": {"ε1": -11, "ε2": 6.8}, "dip_in_reflectance": {"wavelength_nm": 420, "reflectance_percent": 13}, "interband_ε2": {"0.5 eV": 52, "0.75 eV": 34, "1 eV": 38, "1.25 eV": 33, "1.5 eV": 17, "2 eV": 6.0, "3 eV": 2.2, "5 eV": 3.9}, "plasmonic_quality_−ε1/ε2_at_633_nm": 1.6, "colour_CIELAB": {"L*": 88, "a*": -9, "b*": 33, "C*": 35}, "sunlight_absorbed_by_an_opaque_piece_percent": 32, "daylight_through_a_10_nm_film_percent": 58, "width_of_hyperbolic_range_eV": 0.0, "absorption_of_a_small_sphere_in_water_um2_per_um3": {"400 to 700 nm": 46, "700 to 1350 nm": 3.8}, "mean_interband_ε2_from_800_to_2500_nm": 32}, "ground_state": {"method": "r²SCAN", "program": "dft", "energy_above_hull_meV_per_atom": 28, "magnetic_order": "none"}, "notes_on_the_results": {"notes": ["The free electrons' plasma energy is 4.28 eV (5.2 along b, 4.1 at 34° from c and 3.4 at 47° from a). The plasmon is given for light polarised in the direction in which the crystal conducts best. With the transitions between bands, the lowest plasmon lies at 2.82 eV, where that polarisation's ε₁ rises through zero and ε₂, with the free electrons' part, is 1.3.", "For light polarised in the direction in which the crystal conducts best, the ε₂ of the transitions between bands is already over 1 at 0.3 eV, the lowest energy that is looked at, so no onset is given. It is over 1 at the plasmon, so no clear window, in which it would stay under 1, opens there.", "At 633 nm, by axis, ε is −12 + 8.0i nearly perpendicular to the ab plane, −11 + 8.4i at 7° from a and −10 + 3.9i along b. Depending on the polarisation, the reflectance runs from 70 to 81%, a contrast of 12 points by the unrounded values.", "Between 0.5 and 5 eV, a small sphere of it in water absorbs with its most prominent peak at 2.51 eV, where its cross-section for each volume is 116 μm² per μm³ and ε is −3.4 + 1.7i for the polarisation that absorbs most. The sphere's plasmon needs ε₁ near −3.5 and a small ε₂.", "From 0.58 eV to 1.24 eV, ε₁ is negative for one polarisation and positive for another, and that is the widest of several such stretches. But to count as hyperbolic it has to be larger in size than ε₂ in both, and no such range is 0.05 eV wide. Within that stretch it comes nearest at 0.80 eV, where ε is −65 + 21i along b and 25 + 38i at 35° from a."]}, "run_times": {"this_property": ["r²SCAN single point with independent-particle optics (12 atoms, 450 k-points, 143 bands, k·p interpolation between the k-points): 59 s on 16 vCPUs (AMD EPYC)."]}}